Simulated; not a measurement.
{"formula": "Mo3B2", "space_group": "P4/mbm", "property": "electron–phonon coupling and superconductivity", "method": {"name": "Harmonic phonons and their coupling to the electrons by linear response in r²SCAN, without spin–orbit coupling, and then the isotropic Eliashberg equations, with an assumed μ* of 0.13, the conventional value (arXiv:cond-mat/9604124), which we take at the phonons' root mean square energy", "program": "dft", "known_error": "In our tests on 39 superconductors it gave 0.3 to 5.5 times the measured transition temperature, and typically 1.3 times, on 20 its λ was typically 1.5 times the value inferred from experiment, and a few metals that hardly superconduct, or don't, got transitions of up to 12 K."}, "notes": ["The mesh of phonons stands for a supercell 12 Å wide. The electrons' smearing of 0.4 eV, with which the phonons were calculated, can hide a weak charge-density wave. For the sums over the Fermi surface, the phonons and their coupling were interpolated onto a much denser mesh.", "Our own script gets the gap at 0 K, which is Δ and not 2Δ, from the isotropic transition by Mitrović's fit, the coherence length from that gap, and the penetration depth from λ and the plasma energy, as means over directions for a crystal without defects."], "values": {"electron_phonon_coupling_lambda": 0.67, "lambda_by_the_element_that_moves": {"Mo": 0.57, "B": 0.1}, "three_lowest_branches_share_of_lambda_percent": 17, "most_strongly_coupled_share_of_the_zone_that_gives_half_of_lambda_percent": 46, "superconducting_temperature_K": 6.5, "superconducting_temperature_at_other_mu_star_K": {"0.10": 9.0, "0.16": 4.5}, "superconducting_temperature_anisotropic_K": 6.7, "superconducting_temperature_by_mcmillans_formula_K": 7.1, "superconducting_temperature_by_allen_and_dynes_formula_K": 7.3, "superconducting_gap_meV": 1.0, "gap_spread_percent": 24, "london_penetration_depth_nm": 44, "coherence_length_nm": 71, "sommerfeld_coefficient_with_phonon_enhancement_mJ_per_K2_per_mol_of_formula_units": 9.0, "states_of_both_spins_at_fermi_level_per_eV_per_atom": 0.46, "plasma_energy_eV": 5.8, "root_mean_square_fermi_speed_1e6_m_per_s": 0.57, "coupling_weighted_logarithmic_mean_phonon_energy_meV": 26, "coupling_weighted_root_mean_square_phonon_energy_meV": 33, "lambda_times_mean_square_phonon_energy_meV2": 730, "phonon_energy_below_which_half_of_lambda_lies_meV": 24, "highest_phonon_energy_meV": 78}, "structure": {"cell": {"a": 6.01, "c": 3.145}, "sites": [["Mo", "2a", 0, 0, 0], ["Mo", "4h", 0.1729, 0.6729, 0.5], ["B", "4g", 0.3877, 0.8877, 0]], "relaxed_in": "r²SCAN", "starting_structure": "a calculated one from the Materials Project"}, "ground_state": {"method": "r²SCAN", "program": "dft", "energy_above_hull_meV_per_atom": 21, "magnetic_order": "none"}, "notes_on_the_results": {"notes": ["The anisotropic transition temperature is from equations that let the gap vary over the Fermi surface, and follow the density of states away from the Fermi level. At a quarter of that temperature, the middle 90% of the states at the Fermi level have gaps of 0.91 to 1.16 meV, a spread of 24% of their mean.", "With an eighth of the points on the mesh for the Fermi surface, λ comes out 13% higher, and the transition 3.1 K higher. That is usually mostly the coarser mesh's own error, and no error bar. The full mesh's density of states is within 3% of the converged one. The phonons' own mesh wasn't refined. At q = (0, 0, 0.5), q = (0.5, 0, 0) and q = (0.5, 0.5, 0.5) in the reciprocal axes of the cell that is given, where a distortion would double the primitive cell, the phonons are merely interpolated, so an instability there could be missed."]}, "run_times": {"this_property": ["r²SCAN single point, 2 runs (10 atoms): 5 s (80 k-points) and 9 s (704 k-points) on 4 vCPUs (AMD EPYC).", "r²SCAN relaxation (10 atoms, 350 k-points, 3 steps): 9 s on 4 vCPUs (AMD EPYC).", "r²SCAN DFPT electron–phonon coupling with its ground state, Boltzmann resistivity and Eliashberg equations (10 atoms, 324 k-points, 12-point q-mesh, 6,144-point fine k- and q-mesh): 85 min on 60 vCPUs (Intel Xeon).", "Together these used 85 vCPU-hours."]}}